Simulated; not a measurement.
{"material": "amorphous SiO₂/largely crystalline HfO₂ with an oxide layer of C, at 3.6×10¹⁴ cations/cm²", "family": "thinner and thicker dipole layers between amorphous silica and largely crystalline hafnia", "design": {"dopant": "C", "codopant": null, "share": 50, "cations": 4}, "added_cations_1e14_per_cm2": {"C": 3.63}, "method": "Learned potentials made this structure. NEP89 quenched the two films, and PET-MAD relaxed them, and then, with every mass set to 25 u, melted the middle of the stack at 5000 K, held it at 3200 K for 4.5 ps, cooled it to 1400 K in 9 ps and then to 100 K, and relaxed it. r²SCAN at 500 eV (PAW, Γ point, dipole correction) then relaxed it for up to 12 steps, towards 0.12 eV/Å. Atoms tagged 0 stayed where the potentials put them, and those tagged 2 moved as one body. The undoped stacks' and crystalline oxides' values were calculated beforehand in the DFT code, with the same PAW files. A threshold shift is the vacuum step of a blank, which is the same stack with a layer of HfO₂, less this stack's. In trials with C alone, at eight cations a cell, no chain of bonds joined the silica to the hafnia in 12 of 16 cells. The shift of such a cell is that of two separate faces with the oxide between them, and not of a bonded gate stack. About half of the carbon was free CO₂. The blank's layer has as many cations as this one. What HSE06 adds to the blank is taken from a blank with eight. No cell was tested for whether bonds still join the silica to the hafnia.", "check_against_measurements": "At this dose the method failed its check. With La, Al and Y, mean shifts from the blank were 0.165 V off, where predicting no shift gives 0.166, though the three came out in the measured order. From the stack with no layer, which wasn't the check's zero, they were 0.05 V off. The measured values were interpolated or scaled from other doses, and the other elements and quantities are unchecked at this one. No measured shift was compared for C.", "limits": "There is no silicon channel, gate metal or fixed charge, and the layer was put at the interface by hand. The potentials have no explicit long-range electrostatics. PET-MAD's energies favour large dipoles more than r²SCAN's do, so it probably exaggerates differences between layers. The slab's free faces can set its gap. The melt's height is fixed by an assumed volume for each oxide, which the added thickness mostly repeats.", "note": "This is one small glass. Its step scatters from glass to glass by 0.6 to 1.2 V, depending on the layer, so only the mean of many is a prediction. A state's shares are as the DFT code divides it among the atoms, and another division would give other shares.", "zero_of_the_shifts": "The blank only adds HfO₂ to HfO₂, which should shift nothing, yet its vacuum step lies 0.21 ± 0.05 V from that of the stack with no layer, for an unknown cause. So the zero of these shifts is unsure by about that much, and those from the blank were mostly more negative than the measured ones.", "r2SCAN": {"vacuum_step_hafnia_less_silica_eV": -1.334, "slab_gap_eV": 4.55, "highest_filled_state_shares": {"O": 0.95, "Si": 0.0, "Hf": 0.05, "C": 0.0}, "lowest_empty_state_shares": {"O": 0.4, "Si": 0.0, "Hf": 0.6, "C": 0.0}, "threshold_shift_V": 0.675, "largest_force_left_eV_per_angstrom": 0.295, "dopants": {"C": {"effective_coordination_number": 2.23, "oxygen_bond_angstrom": 1.195, "share_of_its_oxygens_on_Si": 0.0, "share_of_its_oxygens_on_Hf": 0.44}}, "Si_O_Si_bridges": 48, "oxygens_on_one_Si": 1, "O_O_bonds": 0}, "structure_from_the_learned_potentials": {"cell_angstrom": [10.5, 10.5, 28.0], "elements": "O O Si O O Si O O O O Si Si O Si O O Si Si Si O Si O O O Si Si O O O O Si Si O O O O Si O O O O O Si O Si Si O Si O O O O Si O O O O O O O O Si O Si Si Si O O Si O O O O O Hf O O O O O O Hf Hf Hf Hf O Hf Hf O O O O O O O Hf O Hf O O O O O O Hf O Hf Hf O O Hf O Hf O O O O O Hf Hf Hf O O Hf O O O Hf O O O Hf Hf O O Hf O O O O Hf Hf O O O C O C C O O O C O O O", "tags": "100111001101111001110010100101000110100000010100001100010110011111110101211221212111122111112222212112211222112221221111111122221112212212112222111111111111", "positions_angstrom": [[10.182, 5.458, 10.217], [4.109, 6.675, 7.213], [1.584, 4.051, 7.736], [9.293, 9.638, 11.926], [7.367, 5.969, 10.648], [0.98, 4.527, 10.627], [2.352, 7.379, 5.46], [8.678, 5.124, 7.353], [3.696, 2.14, 9.887], [8.713, 3.312, 9.414], [1.629, 8.667, 6.18], [8.883, 5.717, 11.198], [1.25, 8.667, 12.361], [1.692, 8.893, 9.351], [6.67, 10.021, 11.882], [1.655, 8.47, 7.806], [7.398, 9.168, 8.269], [2.814, 8.358, 11.91], [8.093, 10.399, 11.165], [3.773, 3.695, 12.116], [3.836, 0.393, 6.038], [2.869, 3.189, 7.268], [3.252, 7.118, 12.878], [0.127, 3.354, 7.572], [3.484, 5.346, 12.29], [7.943, 5.652, 5.989], [7.91, 9.407, 5.169], [0.23, 8.602, 10.006], [6.96, 10.434, 7.349], [2.755, 8.072, 10.307], [5.672, 6.67, 7.633], [6.789, 10.482, 5.728], [5.194, 10.15, 5.488], [2.199, 10.45, 9.447], [3.958, 9.505, 12.225], [5.534, 3.272, 6.394], [10.308, 8.431, 11.584], [0.074, 8.82, 5.692], [6.182, 8.06, 8.328], [6.534, 6.389, 6.301], [7.602, 4.289, 5.117], [2.514, 9.981, 5.786], [3.943, 3.288, 6.038], [4.842, 10.319, 9.937], [9.007, 8.393, 5.895], [5.137, 10.414, 11.533], [3.984, 0.674, 7.643], [2.973, 6.073, 6.207], [8.116, 2.613, 7.02], [3.692, 1.853, 5.284], [0.3, 3.07, 11.058], [1.858, 4.326, 9.305], [9.042, 3.619, 7.868], [3.614, 4.779, 5.384], [7.008, 1.477, 5.084], [4.704, 5.847, 11.187], [8.846, 6.849, 5.342], [1.908, 5.294, 11.716], [8.691, 4.217, 11.904], [8.65, 8.45, 7.493], [5.913, 5.393, 8.601], [3.65, 0.67, 9.203], [8.494, 1.496, 11.251], [9.158, 2.95, 10.936], [4.588, 2.753, 11.119], [5.937, 5.231, 10.26], [9.45, 7.07, 11.947], [5.853, 3.615, 10.528], [7.038, 2.917, 5.854], [7.916, 9.794, 9.665], [1.665, 5.462, 6.958], [5.046, 1.462, 11.992], [0.498, 5.965, 22.91], [2.175, 1.651, 13.306], [2.918, 4.125, 18.777], [8.139, 7.706, 20.901], [5.418, 0.71, 21.096], [6.94, 5.518, 17.437], [8.183, 2.454, 22.856], [6.572, 0.238, 17.578], [0.493, 2.465, 22.915], [5.363, 9.06, 17.531], [2.546, 7.788, 18.715], [0.361, 5.842, 16.829], [2.75, 6.893, 15.107], [0.491, 9.467, 22.916], [6.891, 4.205, 22.483], [8.616, 7.82, 18.804], [4.031, 0.379, 17.277], [1.692, 2.118, 18.531], [4.201, 9.229, 19.211], [9.145, 5.928, 19.302], [8.139, 4.203, 20.898], [8.183, 9.451, 22.862], [5.418, 4.21, 21.093], [1.641, 7.716, 22.487], [0.168, 0.713, 21.099], [2.799, 0.538, 18.855], [2.889, 7.722, 20.9], [4.182, 2.351, 19.243], [2.868, 9.741, 14.742], [8.139, 0.702, 20.903], [5.418, 7.714, 21.095], [9.416, 4.272, 16.975], [3.294, 3.582, 15.361], [0.166, 7.715, 21.1], [4.303, 2.461, 21.382], [6.889, 7.706, 22.486], [4.783, 2.28, 15.4], [6.972, 2.682, 18.233], [1.639, 0.715, 22.49], [8.188, 5.95, 22.856], [9.554, 2.46, 21.384], [9.383, 2.59, 19.214], [5.742, 2.459, 22.91], [2.934, 9.467, 22.86], [1.515, 2.835, 15.772], [1.061, 4.488, 18.215], [8.214, 4.228, 18.632], [8.267, 0.873, 18.569], [0.233, 2.643, 17.292], [4.125, 3.791, 17.201], [6.753, 8.262, 18.659], [5.246, 2.014, 17.324], [2.89, 4.213, 20.897], [2.939, 5.965, 22.851], [2.936, 2.468, 22.859], [9.556, 5.959, 21.384], [8.439, 7.064, 16.822], [3.494, 5.156, 14.024], [3.598, 5.98, 19.203], [9.552, 9.462, 21.388], [6.888, 0.705, 22.487], [9.238, 9.632, 19.224], [5.746, 5.959, 22.907], [4.306, 5.962, 21.378], [0.674, 7.245, 18.107], [0.168, 4.21, 21.099], [2.396, 5.398, 16.329], [1.617, 9.533, 18.875], [1.644, 4.213, 22.485], [4.302, 9.463, 21.386], [5.741, 9.458, 22.914], [2.889, 0.719, 20.904], [8.013, 2.737, 14.534], [7.394, 3.701, 14.364], [6.257, 7.333, 16.313], [4.011, 9.818, 14.901], [7.168, 6.621, 16.825], [0.078, 0.877, 13.92], [6.767, 4.669, 14.227], [9.503, 1.099, 17.108], [1.119, 1.268, 13.616], [5.16, 9.77, 15.077], [0.855, 6.983, 15.183], [3.511, 7.95, 16.831]]}, "structure_after_r2SCAN": {"cell_angstrom": [10.5, 10.5, 28.0], "elements": "O O Si O O Si O O O O Si Si O Si O O Si Si Si O Si O O O Si Si O O O O Si Si O O O O Si O O O O O Si O Si Si O Si O O O O Si O O O O O O O O Si O Si Si Si O O Si O O O O O Hf O O O O O O Hf Hf Hf Hf O Hf Hf O O O O O O O Hf O Hf O O O O O O Hf O Hf Hf O O Hf O Hf O O O O O Hf Hf Hf O O Hf O O O Hf O O O Hf Hf O O Hf O O O O Hf Hf O O O C O C C O O O C O O O", "tags": "100111001101111001110010100101000110100000010100001100010110011111110101211221212111122111112222212112211222112221221111111122221112212212112222111111111111", "positions_angstrom": [[10.197, 5.426, 10.217], [4.109, 6.675, 7.213], [1.584, 4.051, 7.736], [9.301, 9.616, 11.93], [7.389, 5.912, 10.64], [0.984, 4.48, 10.614], [2.352, 7.379, 5.46], [8.678, 5.124, 7.353], [3.717, 2.103, 9.844], [8.701, 3.313, 9.41], [1.629, 8.667, 6.18], [8.901, 5.682, 11.197], [1.256, 8.627, 12.342], [1.679, 8.876, 9.349], [6.677, 9.958, 11.868], [1.655, 8.47, 7.806], [7.398, 9.168, 8.269], [2.808, 8.312, 11.867], [8.095, 10.368, 11.166], [3.776, 3.608, 12.053], [3.836, 0.393, 6.038], [2.869, 3.189, 7.268], [3.263, 7.045, 12.783], [0.127, 3.354, 7.572], [3.525, 5.28, 12.197], [7.943, 5.652, 5.989], [7.91, 9.407, 5.169], [0.218, 8.588, 9.999], [6.96, 10.434, 7.349], [2.735, 8.018, 10.269], [5.672, 6.67, 7.633], [6.789, 10.482, 5.728], [5.194, 10.15, 5.488], [2.199, 10.426, 9.463], [3.959, 9.446, 12.169], [5.534, 3.272, 6.394], [10.307, 8.406, 11.576], [0.074, 8.82, 5.692], [6.182, 8.06, 8.328], [6.534, 6.389, 6.301], [7.602, 4.289, 5.117], [2.514, 9.981, 5.786], [3.943, 3.288, 6.038], [4.852, 10.268, 9.906], [9.007, 8.393, 5.895], [5.15, 10.351, 11.502], [3.984, 0.674, 7.643], [2.973, 6.073, 6.207], [8.116, 2.613, 7.02], [3.692, 1.853, 5.284], [0.297, 3.024, 11.016], [1.873, 4.313, 9.299], [9.042, 3.619, 7.868], [3.614, 4.779, 5.384], [7.008, 1.477, 5.084], [4.72, 5.784, 11.119], [8.846, 6.849, 5.342], [1.921, 5.21, 11.713], [8.72, 4.183, 11.908], [8.65, 8.45, 7.493], [5.913, 5.393, 8.601], [3.654, 0.624, 9.196], [8.478, 1.468, 11.221], [9.153, 2.917, 10.922], [4.624, 2.688, 11.063], [5.969, 5.177, 10.232], [9.451, 7.043, 11.934], [5.89, 3.563, 10.497], [7.038, 2.917, 5.854], [7.93, 9.774, 9.662], [1.665, 5.462, 6.958], [5.08, 1.407, 11.94], [0.68, 5.605, 22.52], [2.134, 1.348, 12.762], [3.066, 3.809, 18.366], [8.32, 7.346, 20.511], [5.599, 0.351, 20.706], [7.099, 5.147, 17.052], [8.364, 2.094, 22.465], [6.745, -0.089, 17.159], [0.674, 2.105, 22.525], [5.551, 8.732, 17.154], [2.687, 7.452, 18.389], [0.45, 5.5, 16.557], [2.828, 6.668, 14.937], [0.672, 9.108, 22.526], [7.072, 3.846, 22.093], [8.815, 7.472, 18.423], [4.22, 0.045, 16.928], [1.876, 1.752, 18.093], [4.389, 8.893, 18.85], [9.317, 5.556, 18.896], [8.32, 3.844, 20.507], [8.364, 9.091, 22.471], [5.599, 3.851, 20.703], [1.822, 7.356, 22.097], [0.349, 0.353, 20.709], [2.974, 0.196, 18.483], [3.07, 7.362, 20.51], [4.355, 2.013, 18.849], [2.876, 9.805, 14.637], [8.32, 0.343, 20.513], [5.599, 7.354, 20.705], [9.559, 3.878, 16.583], [3.488, 3.334, 15.011], [0.347, 7.356, 20.71], [4.484, 2.102, 20.992], [7.07, 7.346, 22.096], [4.88, 1.938, 15.022], [7.144, 2.322, 17.855], [1.82, 0.356, 22.1], [8.369, 5.59, 22.466], [9.735, 2.1, 20.994], [9.558, 2.216, 18.817], [5.923, 2.099, 22.52], [3.115, 9.107, 22.47], [1.713, 2.583, 15.381], [1.161, 4.096, 17.906], [8.381, 3.853, 18.253], [8.45, 0.507, 18.159], [0.404, 2.288, 16.884], [4.324, 3.483, 16.828], [6.967, 7.969, 18.265], [5.413, 1.68, 16.95], [3.07, 3.854, 20.507], [3.12, 5.606, 22.461], [3.118, 2.109, 22.468], [9.737, 5.6, 20.994], [8.598, 6.696, 16.454], [3.682, 5.074, 13.883], [3.774, 5.633, 18.836], [9.733, 9.103, 20.997], [7.069, 0.346, 22.097], [9.431, 9.285, 18.832], [5.926, 5.6, 22.517], [4.487, 5.603, 20.988], [0.804, 6.914, 17.828], [0.349, 3.851, 20.709], [2.527, 5.13, 16.149], [1.79, 9.198, 18.54], [1.825, 3.853, 22.095], [4.483, 9.103, 20.995], [5.922, 9.099, 22.523], [3.07, 0.36, 20.513], [7.805, 2.38, 14.345], [7.154, 3.308, 14.111], [6.416, 6.987, 15.971], [4.02, 9.665, 14.727], [7.327, 6.261, 16.463], [-0.053, 1.22, 13.542], [6.502, 4.248, 13.899], [9.68, 0.735, 16.7], [1.039, 1.288, 13.156], [5.157, 9.378, 14.778], [0.925, 6.655, 14.948], [3.651, 7.689, 16.541]]}, "run_times": ["melt and quench of 2 cells with the learned potential PET-MAD, 64 runs (156 atoms): 2,138 to 4,787 s each on 4 vCPUs (AMD EPYC, Intel Xeon).", "r²SCAN relaxation, 121 runs (156 atoms): 128 to 679 s each on 16 vCPUs (AMD EPYC, Intel Xeon).", "HSE06 single point, 3 runs (156 atoms): 426 to 552 s each on 16 vCPUs (AMD EPYC)."]}